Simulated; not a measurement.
{"formula": "La4As2PS", "space_group": "P2/m", "property": "electric field gradients and quadrupole couplings", "method": {"name": "r²SCAN+rVV10", "program": "dft", "known_error": "In our tests on 74 crystals, 83 quadrupole couplings of various elements lay typically 10% from the measured ones, and within 25% four times in five, though small ones can be far off."}, "notes": ["The gradients are for atoms at rest. Vzz is the tensor's principal value of largest size. A coupling is the size of eQVzz/h, for the isotope's tabulated quadrupole moment Q (Stone, IAEA, INDC(NDS)-0833, 2021). A site's number counts its element's sites in the structure's order."], "caution": "Some of these results are doubtful; see the notes after them.", "structure": {"cell": {"a": 7.421, "b": 4.295, "c": 7.433, "beta": 109.5}, "sites": [["La", "2m", 0.2541, 0, 0.7534], ["La", "2n", 0.252, 0.5, 0.2478], ["As", "1a", 0, 0, 0], ["As", "1f", 0, 0.5, 0.5], ["P", "1e", 0.5, 0.5, 0], ["S", "1g", 0.5, 0, 0.5]], "relaxed_in": "r²SCAN+rVV10", "starting_structure": "a calculated one from the Alexandria database"}, "values": {"sites": {"La1": {"Vzz_1e21_V_per_m2": 4.61, "asymmetry": 0.03, "isotope": "139La", "quadrupole_coupling_size_MHz": 23.0, "highest_NQR_line_MHz": 4.92}, "La2": {"Vzz_1e21_V_per_m2": -4.8, "asymmetry": 0.15, "isotope": "139La", "quadrupole_coupling_size_MHz": 23.9, "highest_NQR_line_MHz": 5.11}, "As1": {"Vzz_1e21_V_per_m2": 0.87, "asymmetry": 0.23, "Vzz_axis": "at 45° to its shortest bond (to La)", "isotope": "75As", "quadrupole_coupling_size_MHz": 6.57, "highest_NQR_line_MHz": 3.31}, "As2": {"Vzz_1e21_V_per_m2": 1.25, "asymmetry": 0.34, "Vzz_axis": "along a", "isotope": "75As", "quadrupole_coupling_size_MHz": 9.39, "highest_NQR_line_MHz": 4.79}, "P": {"Vzz_1e21_V_per_m2": 0.45, "asymmetry": 0.77}, "S": {"Vzz_1e21_V_per_m2": 0.61, "asymmetry": 0.66, "isotope": "33S", "quadrupole_coupling_size_MHz": 1.02, "highest_NQR_line_MHz": 0.547}}}, "ground_state": {"method": "r²SCAN+rVV10", "program": "dft", "energy_above_hull_meV_per_atom": 7, "magnetic_order": "none"}, "notes_on_the_results": {"notes": ["By Löwdin's projections, As1's p orbital along the axis of Vzz holds 1.32 electrons, and the two across it 1.32 each on average; As2's p orbital along the axis of Vzz holds 1.32 electrons, and the two across it 1.32 each on average. These counts move charge from anions to cations, so they compare only between sites with like neighbours, and to about 0.03 electron. In our tests an imbalance of under 0.2 electron followed the gradient poorly.", "At La1, La2, P and S, a coarser mesh of k-points may change the gradient by up to a quarter, or by 0.04 × 10²¹ V/m² where it is small."]}, "run_times": {"this_property": ["r²SCAN+rVV10 single point with electric field gradients, 2 runs (8 atoms): 20 s (864 k-points) and 29 s (1,760 k-points) on 16 vCPUs (AMD EPYC).", "r²SCAN+rVV10 single point (8 atoms, 384 k-points): 17 s on 16 vCPUs (AMD EPYC).", "Together these used 18 vCPU-minutes."]}}